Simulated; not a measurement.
{"formula": "Au2AgGa", "space_group": "P4/mmm", "property": "Mössbauer parameters", "of": {"nucleus": "197Au"}, "method": {"name": "r²SCAN", "program": "dft", "known_error": "Those of linear gold(I) were 11 to 38% too small, and those of square-planar gold(III) up to 1.9 mm/s off, most of all where the measured one is near zero."}, "notes": ["Spin–orbit coupling is left out, which can move the gradients at and beside Au. In our tests it moved some heavy elements' by next to nothing, and Bi's in Bi₂Se₃ by over half."], "structure": {"cell": {"a": 4.5, "c": 3.376}, "sites": [["Au", "2e", 0, 0.5, 0.5], ["Ag", "1a", 0, 0, 0], ["Ga", "1c", 0.5, 0.5, 0]], "relaxed_in": "r²SCAN", "starting_structure": "a calculated one from the Alexandria database"}, "values": {"sites": {"Au": {"isomer_shift_mm_per_s": null, "quadrupole_splitting_mm_per_s": -1.02, "Vzz_1e21_V_per_m2": -9.59, "asymmetry": 0.16, "Vzz_axis": "at right angles to c"}}}, "ground_state": {"method": "r²SCAN", "program": "dft", "energy_above_hull_meV_per_atom": 86, "magnetic_order": "none"}, "notes_on_the_results": {"notes": ["The parameters are for atoms at rest. Velocities are for the γ ray of 77.3 keV. The splitting has the sign of eQVzz, for the ground level's tabulated quadrupole moment Q of +547 mb (Stone, IAEA, INDC(NDS)-0833, 2021).", "At Au the isomer shift comes out as +1.38 mm/s.", "By Löwdin's projections in the DFT code, Au's d orbitals hold 9.71 electrons, and dxy + dx²−y² − (dxz + dyz)/2 − dz² is −0.07, with z along the axis of Vzz. These counts move charge from anions to cations, so they compare only between sites with like neighbours, and to about 0.03 electron. A positive imbalance makes Vzz more positive, but uneven p orbitals, which aren't counted, often outweigh it.", "The isomer shift is against a source in Pt, from the density at the nucleus by a straight line that is fitted to the measured shifts of 12 sites. It misses those by nearly a fifth of their range, so the shift isn't given as a value."]}, "run_times": {"this_property": ["r²SCAN single point with electric field gradients (4 atoms, 14,994 k-points): 48 s on 4 vCPUs (Intel Xeon).", "r²SCAN single point with electric field gradients on a coarser k-mesh as a check (4 atoms, 5,508 k-points): 35 s on 4 vCPUs (Intel Xeon).", "r²SCAN single point (4 atoms, 3,042 k-points): 24 s on 4 vCPUs (Intel Xeon).", "Together these used 7.1 vCPU-minutes."]}}